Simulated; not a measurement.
{"title": "Pt dissolved in HfC", "series": ["Guests in HfC, between the sites", "Guests in HfC, on the C site", "Guests in HfC, on the Hf site", "Pt in conducting carbides, between the sites", "Pt in conducting carbides, on a metal's site", "Pt in conducting carbides, on a non-metal's site"], "method": "Plane-wave PAW DFT in our DFT code, in a neutral periodic cell of the ideal crystal, of fixed size, at 0 K, with no zero-point energy or spin–orbit coupling. The learned potentials PET-MAD-S 1.6 and PET-OMat-S 1.0 proposed starting structures, and give none of the values. r²SCAN relaxed them with quicker settings: a 2×2×2 k-mesh, a smearing of 0.2 eV, coarser grids, larger cores for a host's late metals, and plane waves that fade out around 390 eV. r²SCAN's energies are single points at those structures, on a 5×5×5 mesh (interpolated from a coarser one) with that cutoff at 570 eV and a search for lower electronic and magnetic states, and are extrapolated from a smearing of 0.1 eV to none. PBEsol, RPBE and optB86b-vdW gave single points on the coarse mesh, with spin only where r²SCAN has moments and with those structures stretched to each one's own lattice, and take r²SCAN's correction for the mesh.", "definitions": "A solution energy is that of putting one guest atom in the crystal, and is positive where that costs energy. The guest comes from face-centred cubic Pt. A removed host atom goes to a reservoir at either of two limits. Each is where the host meets that pure element (hexagonal close-packed Hf; diamond) or, if that comes first, where the other element's vacancies cost nothing. Each method has its own limits, which are named as in r²SCAN. These are outer bounds, which ignore antisites, the host's other compounds and any that the guest would form. A relaxation volume is by how much the defect would swell a free crystal, from the cell's pressure. The strain energy is roughly what that swelling would take off the solution energy, and hasn't been taken off. A route's highest saddle includes the making of any vacancy, and so is its activation energy in equilibrium, along its easiest direction. Routes and sites that aren't listed aren't compared, and may be lower.", "known_errors": "These solution energies haven't been checked against measurements. Interstitials' barriers in compounds haven't been checked against measurements. In compounds, activation energies were on average 51% off the measured ones, and 9 of 10 were too high. That misses our mark for the values. In tests, a final mesh 1.6 times as dense moved 9 solution energies by 0.03 eV on average (0.9% of their size, and 0.06 eV at most). Cells of twice the size moved 15 solution energies by 0.05 eV on average (1.4% of their size, and 0.19 eV at most). VASP in our DFT code's place moved 9 solution energies by 0.01 eV on average (0.3% of their size, and 0.03 eV at most).", "doubts": ["Some of these results are doubtful; see the notes after them."], "host": {"name": "HfC", "structure": "rock salt", "space_group": "Fm-3m (225)", "r²SCAN lattice constants, Å": [4.641, 4.641, 4.641], "r²SCAN bulk modulus, GPa": 245, "supercell": "128 sites, at least 13.13 Å from their images", "formation energy, eV per atom": {"r²SCAN": -1.14, "PBEsol": -1.0, "RPBE": -0.97, "optB86b-vdW": -1.05}, "r²SCAN mean Bader charges, e": {"Hf": 2.07, "C": -2.07}, "r²SCAN chemical potentials, in eV from the pure elements'": {"Hf-rich (where C vacancies cost nothing)": {"Hf": -0.84, "C": -1.44}, "C-rich": {"Hf": -2.28, "C": 0.0}}}, "sites": {"on the Hf site": {"solution energy, eV": {"against pure Hf": {"r²SCAN": 5.24, "PBEsol": 5.09, "RPBE": 4.94, "optB86b-vdW": 5.09}, "Hf-rich (where C vacancies cost nothing)": {"r²SCAN": 4.4, "PBEsol": 4.3, "RPBE": 4.11, "optB86b-vdW": 4.41}, "C-rich": {"r²SCAN": 2.96, "PBEsol": 3.08, "RPBE": 2.99, "optB86b-vdW": 2.99}}, "agreement": "r²SCAN, PBEsol, RPBE and optB86b-vdW put its value against pure Hf from 4.94 to 5.24 eV, a spread of 6% of r²SCAN's value.", "in r²SCAN": {"guest's nearest atoms' distances, Å": {"C": [2.32, 2.32, 2.32, 2.32, 2.32, 2.33]}, "guest's Bader charge, e": 0.33, "guest's Bader volume, Å³": 16.0, "guest's moment, μB": 0.0, "relaxation volume, Å³": -3.2, "those distances in the perfect crystal, Å": {"C": [2.32, 2.32, 2.32, 2.32, 2.32, 2.32]}, "guest's distance from the site, Å": 0.0, "largest move of a host atom, Å": 0.02, "strain energy of the fixed cell, eV": 0.0, "atoms around the guest (x y z from it, Å)": "C -2.32 0.00 0.00; C 0.00 -2.32 0.00; C 0.00 0.00 2.32; C 0.00 0.00 -2.32; C 0.00 2.32 0.00; C 2.33 0.00 0.00; Hf -2.31 -2.31 0.00; Hf -2.31 0.00 -2.31; Hf -2.31 0.00 2.31; Hf 0.00 -2.31 -2.31; Hf 0.00 -2.31 2.31; Hf 2.31 -2.31 0.00; Hf -2.31 2.31 0.00; Hf 0.00 2.31 -2.31; Hf 0.00 2.31 2.31; Hf 2.31 0.00 -2.31; Hf 2.31 2.31 0.00; Hf 2.31 0.00 2.31"}}, "on the C site": {"solution energy, eV": {"against pure C": {"r²SCAN": 3.91, "PBEsol": 4.08, "RPBE": 3.76, "optB86b-vdW": 3.97}, "Hf-rich (where C vacancies cost nothing)": {"r²SCAN": 2.46, "PBEsol": 2.86, "RPBE": 2.64, "optB86b-vdW": 2.55}, "C-rich": {"r²SCAN": 3.91, "PBEsol": 4.08, "RPBE": 3.76, "optB86b-vdW": 3.97}}, "agreement": "r²SCAN, PBEsol, RPBE and optB86b-vdW put its value against pure C from 3.76 to 4.08 eV, a spread of 8% of r²SCAN's value.", "in r²SCAN": {"guest's nearest atoms' distances, Å": {"Hf": [2.53, 2.53, 2.53, 2.53, 2.53, 2.54]}, "guest's Bader charge, e": -1.46, "guest's Bader volume, Å³": 20.5, "guest's moment, μB": 0.0, "relaxation volume, Å³": 17.0, "those distances in the perfect crystal, Å": {"Hf": [2.32, 2.32, 2.32, 2.32, 2.32, 2.32]}, "guest's distance from the site, Å": 0.01, "largest move of a host atom, Å": 0.22, "strain energy of the fixed cell, eV": 0.14, "atoms around the guest (x y z from it, Å)": "Hf -2.53 0.00 0.00; Hf 0.00 0.00 -2.53; Hf 0.01 2.53 0.01; Hf 0.00 -2.53 0.00; Hf 0.01 0.00 2.53; Hf 2.54 0.00 0.01; C -2.33 0.00 -2.33; C -2.33 -2.33 0.00; C 0.01 -2.33 -2.33; C -2.33 2.33 0.00; C -2.33 0.00 2.34; C 0.00 2.33 -2.33; C 0.00 2.33 2.33; C 2.34 2.33 0.00; C 2.34 0.00 -2.33; C 0.00 -2.33 2.34; C 2.34 0.00 2.34; C 2.34 -2.33 0.00"}}, "added, as an interstitial": {"solution energy, eV": {"r²SCAN": 7.04, "PBEsol": 6.9, "RPBE": 6.66, "optB86b-vdW": 6.98}, "agreement": "r²SCAN, PBEsol, RPBE and optB86b-vdW put it from 6.66 to 7.04 eV, a spread of 5% of r²SCAN's value.", "in r²SCAN": {"form": "The guest is on a site of C, 0.11 Å from its centre. An atom of C (2.1 Å from the guest) lies off the sites, 1.51 Å from an atom of C.", "guest's nearest atoms' distances, Å": {"C": [2.15], "Hf": [2.54, 2.54, 2.55, 2.55, 2.59, 2.6]}, "guest's Bader charge, e": -1.26, "guest's Bader volume, Å³": 19.5, "guest's moment, μB": 0.0, "relaxation volume, Å³": 23.7, "atoms around the guest (x y z from it, Å)": "C 1.05 1.55 1.05; Hf 0.03 -0.18 2.54; Hf 2.54 -0.18 0.03; Hf -2.54 -0.12 -0.03; Hf -0.03 -0.12 -2.54; Hf -0.25 2.56 -0.25; Hf -0.01 -2.60 -0.01; C 2.10 2.17 0.16; C 0.16 2.17 2.10; C -2.32 -0.11 2.31; C 2.31 -0.11 -2.32; C -2.41 2.24 -0.03; C -0.03 2.24 -2.41; C -2.35 -0.10 -2.35; C 0.00 -2.44 2.33; C 2.33 -2.44 0.00; C -2.35 -2.44 -0.01; C -0.01 -2.44 -2.35; C 2.41 -0.17 2.40", "strain energy of the fixed cell, eV": 0.27}}}, "compared": {"Hf-rich (where C vacancies cost nothing)": {"lowest of these sites": {"r²SCAN": "C site", "PBEsol": "C site", "RPBE": "C site", "optB86b-vdW": "C site"}, "each route's highest saddle over the guest on its lowest site, or in a pair with a vacancy where that lies lower, eV": {"as an interstitial": {"r²SCAN": 7.31, "PBEsol": 7.08, "RPBE": 6.8, "optB86b-vdW": 7.28}, "by Hf vacancies": {"r²SCAN": 14.35, "PBEsol": 13.41, "RPBE": 12.69, "optB86b-vdW": 14.03}, "by C vacancies": {"r²SCAN": 4.07, "PBEsol": 3.89, "RPBE": 3.69, "optB86b-vdW": 3.98}}, "such a pair's depth under the lowest site, with its vacancy paid for and with no clusters, eV": {"on C sites": {"r²SCAN": 0.2, "PBEsol": 0.25, "RPBE": 0.22, "optB86b-vdW": 0.23}}, "lowest of these routes": {"r²SCAN": "by C vacancies", "PBEsol": "by C vacancies", "RPBE": "by C vacancies", "optB86b-vdW": "by C vacancies"}}, "C-rich": {"lowest of these sites": {"r²SCAN": "Hf site", "PBEsol": "Hf site", "RPBE": "Hf site", "optB86b-vdW": "Hf site"}, "each route's highest saddle over the guest on its lowest site, eV": {"as an interstitial": {"r²SCAN": 6.62, "PBEsol": 6.61, "RPBE": 6.22, "optB86b-vdW": 6.61}, "by Hf vacancies": {"r²SCAN": 10.77, "PBEsol": 10.5, "RPBE": 9.87, "optB86b-vdW": 10.53}, "by C vacancies": {"r²SCAN": 6.27, "PBEsol": 5.86, "RPBE": 5.35, "optB86b-vdW": 6.14}}, "lowest of these routes": {"r²SCAN": "by C vacancies", "PBEsol": "by C vacancies", "RPBE": "by C vacancies", "optB86b-vdW": "by C vacancies"}}}, "notes_on_the_results": {"doubts": ["The route by Hf vacancies has doubts, which its own record lists."]}, "run_times": ["r²SCAN relaxation of the perfect supercell, in our DFT code (128 atoms): 133 s on 16 vCPUs (AMD EPYC).", "r²SCAN single points at the full cutoff, on the fine mesh with a search for lower electronic states, and on the coarse mesh, in our DFT code, 8 runs (128 to 129 atoms): 48 to 64 s each on one H100.", "single points in PBEsol, RPBE, optB86b-vdW, in our DFT code, 4 runs (128 to 129 atoms): 12 to 46 s each on one H100.", "relaxations of a reference crystal or molecule in each functional, in our DFT code, 8 runs (1 to 8 atoms): 9 to 38 s each on 8 vCPUs (AMD EPYC, AMD EPYC 9755).", "a search for single sites' forms with the learned potential PET-OMat-S 1.0, which only proposes structures, 2 runs (128 atoms): 59 to 62 s each on 4 vCPUs (AMD EPYC).", "r²SCAN relaxations of one site, in our DFT code, 2 runs (128 atoms): 137 to 186 s each on 8 vCPUs (AMD EPYC 9755).", "a search for forms and paths with the learned potential PET-OMat-S 1.0, which only proposes structures (129 atoms): 1,629 s on 8 vCPUs (AMD EPYC).", "a stretch of the search for the lowest path, which is many r²SCAN relaxations and elastic bands, in our DFT code (129 atoms): 255 s on one H100."]}